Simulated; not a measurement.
{"material": "amorphous SiO₂/largely crystalline HfO₂ with an oxide layer of 75% Sc and 25% Mo", "family": "dipole layers between amorphous silica and largely crystalline hafnia", "design": {"dopant": "Sc", "codopant": "Mo", "share": 25}, "added_cations_1e14_per_cm2": {"Mo": 1.81, "Sc": 5.44}, "method": "Learned potentials made this structure. NEP89 quenched the two films, and PET-MAD relaxed them, and then, with every mass set to 25 u, melted the middle of the stack at 5000 K, held it at 3200 K for 4.5 ps, cooled it to 1400 K in 9 ps and then to 100 K, and relaxed it. r²SCAN at 500 eV (PAW, Γ point, dipole correction) then relaxed it for up to 12 steps, towards 0.12 eV/Å. Atoms tagged 0 stayed where the potentials put them, and those tagged 2 moved as one body. The undoped stacks' and crystalline oxides' values were calculated beforehand in the DFT code, with the same PAW files. A threshold shift is the vacuum step of a blank, which is the same stack with a layer of HfO₂, less this stack's.", "check_against_measurements": "This method missed its check: for six elements, differences between mean shifts were 0.32 V off, where 0.25 was allowed and predicting no change gives 0.44. That supports a large change's direction, and not its size. The other quantities are unchecked. No measured shift was compared for Mo. Measured with Sc alone, in other stacks: −0.05 V for a whole film of its oxide, with fixed charge taken out (Adachi et al., ECS Transactions 11(4), 157, 2007).", "limits": "There is no silicon channel, gate metal or fixed charge, and the layer was put at the interface by hand. The potentials have no explicit long-range electrostatics. PET-MAD's energies favour large dipoles more than r²SCAN's do, so it probably exaggerates differences between layers. The slab's free faces can set its gap. The melt's height is fixed by an assumed volume for each oxide, which the added thickness mostly repeats.", "note": "This is one small glass. Its step scatters from glass to glass by 0.6 to 1.2 V, depending on the layer, so only the mean of many is a prediction. A state's shares are as the DFT code divides it among the atoms, and another division would give other shares.", "zero_of_the_shifts": "The blank only adds HfO₂ to HfO₂, which should shift nothing, yet its vacuum step lies 0.26 ± 0.05 V from that of the stack with no layer, for an unknown cause. So the zero of these shifts is unsure by about that much, and those from the blank were mostly more negative than the measured ones. This layer's mean shift is negative from the blank and positive from the stack with no layer, so the calculation doesn't show which way it moves a threshold.", "threshold_shift_of_all_cells_V": {"mean": -0.052, "standard_error": 0.078, "cells": 125, "mean_from_the_stack_with_no_layer": 0.204}, "r2SCAN": {"vacuum_step_hafnia_less_silica_eV": -1.329, "slab_gap_eV": 2.545, "highest_filled_state_shares": {"O": 0.95, "Si": 0.0, "Hf": 0.04, "Sc": 0.0, "Mo": 0.0}, "lowest_empty_state_shares": {"O": 0.34, "Si": 0.01, "Hf": 0.01, "Sc": 0.05, "Mo": 0.59}, "threshold_shift_V": -0.255, "largest_force_left_eV_per_angstrom": 0.105, "dopants": {"Mo": {"effective_coordination_number": 4.38, "oxygen_bond_angstrom": 1.806, "share_of_its_oxygens_on_Si": 0.11, "share_of_its_oxygens_on_Hf": 0.33}, "Sc": {"effective_coordination_number": 4.98, "oxygen_bond_angstrom": 2.081, "share_of_its_oxygens_on_Si": 0.24, "share_of_its_oxygens_on_Hf": 0.56}}, "Si_O_Si_bridges": 44, "oxygens_on_one_Si": 8, "O_O_bonds": 0}, "structure_from_the_learned_potentials": {"cell_angstrom": [10.5, 10.5, 29.0], "elements": "O O Si O O O O Si O O O Si O O O Si O Si Si O O O O O O O Si O Si Si O O O Si O O Si O Si O Si O O O O Si O O Si O Si O O O O Si O O Si O O Si Si O O Si Si O Si Si O O O Hf O Hf O Hf Hf Hf Hf Hf O O O O O Hf O O O O O O O Hf O Hf O Hf O Hf O O Hf O Hf O Hf O O O Hf O O O O Hf O O O O O Hf O Hf Hf O O O Hf O Hf O O O O Hf O Hf O O O O Sc O O O O O O O Sc O O Sc Sc Mo O O O Sc O Mo O O Sc", "tags": "01110110011110011111010011011001010100000110011000001100011110110000110111122212122222121112121122212221112212111122212212121121121111112222212111111111111111111111111", "positions_angstrom": [[8.967, 6.445, 8.209], [10.01, 10.267, 12.74], [0.774, 6.802, 14.038], [5.012, 6.688, 9.834], [9.405, 0.626, 8.095], [8.049, 5.86, 12.401], [9.491, 5.005, 10.457], [9.169, 3.607, 6.34], [5.308, 5.463, 5.381], [2.56, 3.493, 13.134], [8.23, 8.351, 12.948], [7.495, 7.321, 11.937], [3.392, 7.756, 11.629], [7.286, 8.563, 7.972], [1.901, 3.538, 7.622], [0.723, 0.326, 11.858], [8.308, 0.45, 10.406], [2.049, 4.364, 9.017], [9.541, 10.428, 9.51], [2.771, 9.477, 9.685], [4.008, 9.13, 7.461], [3.645, 4.675, 9.122], [6.119, 5.39, 7.814], [0.86, 5.498, 8.882], [4.577, 10.133, 11.393], [7.387, 0.302, 12.807], [3.455, 10.267, 8.457], [9.863, 4.246, 13.179], [3.194, 9.289, 11.237], [6.698, 5.622, 6.262], [3.082, 10.198, 5.299], [0.396, 0.31, 10.283], [2.336, 0.606, 7.633], [8.568, 9.855, 13.355], [7.866, 4.524, 5.915], [1.014, 1.867, 12.247], [9.377, 0.523, 6.468], [7.292, 7.122, 5.906], [1.704, 3.716, 6.019], [3.676, 7.601, 5.166], [1.979, 0.696, 6.038], [2.043, 9.951, 12.162], [5.92, 7.469, 12.152], [3.804, 6.419, 7.346], [4.608, 0.813, 8.98], [2.263, 2.804, 11.709], [6.093, 1.733, 10.911], [8.884, 2.026, 6.016], [8.414, 7.812, 8.883], [9.402, 3.874, 7.925], [4.685, 5.792, 8.537], [0.396, 0.261, 5.89], [1.7, 3.644, 10.438], [1.726, 5.509, 14.364], [2.661, 4.949, 5.456], [9.754, 5.168, 8.83], [0.123, 4.007, 5.657], [10.055, 6.727, 15.129], [7.517, 1.322, 11.526], [4.328, 5.372, 12.171], [7.821, 7.513, 10.365], [7.172, 8.71, 6.338], [9.587, 5.399, 12.046], [3.492, 1.963, 11.126], [8.358, 9.813, 5.969], [4.127, 9.036, 5.845], [3.829, 6.07, 5.763], [2.122, 2.226, 5.462], [4.654, 6.736, 11.437], [4.703, 1.053, 10.597], [5.762, 9.239, 5.672], [9.616, 8.842, 9.19], [9.8, 1.54, 17.272], [0.468, 3.315, 18.142], [0.156, 1.783, 19.716], [3.833, 9.373, 22.299], [0.332, 5.492, 23.779], [2.08, 1.537, 23.403], [3.714, 8.303, 18.537], [7.329, 4.129, 22.31], [5.548, 5.532, 19.645], [2.082, 6.789, 23.407], [9.072, 5.539, 21.828], [7.334, 7.937, 23.834], [9.069, 0.289, 21.816], [0.331, 7.935, 23.83], [3.868, 9.596, 20.153], [0.331, 4.126, 22.305], [5.691, 9.221, 18.242], [3.64, 8.605, 16.436], [7.288, 4.392, 20.254], [5.584, 8.259, 22.019], [5.548, 4.153, 18.155], [2.08, 5.538, 21.824], [0.15, 4.095, 16.211], [0.372, 8.699, 18.288], [7.329, 2.684, 23.832], [7.331, 9.375, 22.3], [9.078, 3.013, 22.016], [8.872, 5.501, 19.75], [9.08, 8.259, 22.016], [0.33, 9.374, 22.301], [7.326, 0.242, 23.774], [0.344, 4.656, 20.055], [7.524, 8.293, 18.424], [3.953, 1.606, 19.76], [9.077, 1.538, 23.402], [5.58, 3.012, 22.018], [2.082, 0.69, 19.656], [5.583, 5.541, 21.826], [7.275, 1.508, 19.447], [8.782, 10.084, 14.966], [9.085, 5.688, 16.46], [6.185, 9.892, 15.58], [3.833, 0.239, 23.773], [2.083, 3.01, 22.013], [0.332, 2.682, 23.825], [8.976, 0.593, 19.724], [5.578, 0.29, 21.814], [3.832, 7.934, 23.83], [2.179, 9.764, 18.267], [2.082, 8.259, 22.015], [7.229, 6.812, 19.69], [5.583, 6.788, 23.412], [5.072, 6.65, 17.701], [5.732, 5.037, 16.342], [5.579, 1.535, 23.403], [9.078, 4.398, 18.123], [3.842, 4.31, 20.156], [0.323, 0.242, 23.772], [5.629, 0.389, 19.613], [4.331, 3.918, 15.617], [2.257, 5.634, 19.736], [7.352, 9.564, 20.207], [0.444, 9.543, 16.405], [5.088, 1.362, 17.393], [7.328, 5.492, 23.79], [9.08, 6.79, 23.412], [3.828, 2.682, 23.832], [3.831, 4.126, 22.306], [2.078, 0.287, 21.82], [0.318, 9.628, 20.103], [3.831, 5.492, 23.781], [9.51, 7.039, 18.342], [8.058, 3.273, 13.927], [3.838, 0.602, 14.88], [1.793, 7.266, 18.618], [6.436, 2.131, 14.827], [1.217, 1.078, 15.122], [8.108, 2.68, 12.087], [5.067, 6.38, 14.95], [3.938, 6.842, 19.963], [3.801, 3.028, 18.304], [2.041, 1.97, 18.043], [7.613, 4.645, 15.528], [0.808, 3.512, 14.362], [2.278, 9.585, 15.362], [10.09, 0.703, 15.747], [9.485, 2.108, 14.68], [1.613, 8.161, 14.226], [7.425, 7.13, 16.702], [5.483, 7.959, 16.025], [8.983, 9.679, 18.211], [5.379, 0.957, 15.648], [2.188, 4.448, 18.154], [0.147, 6.576, 12.496], [3.67, 5.053, 14.006]]}, "structure_after_r2SCAN": {"cell_angstrom": [10.5, 10.5, 29.0], "elements": "O O Si O O O O Si O O O Si O O O Si O Si Si O O O O O O O Si O Si Si O O O Si O O Si O Si O Si O O O O Si O O Si O Si O O O O Si O O Si O O Si Si O O Si Si O Si Si O O O Hf O Hf O Hf Hf Hf Hf Hf O O O O O Hf O O O O O O O Hf O Hf O Hf O Hf O O Hf O Hf O Hf O O O Hf O O O O Hf O O O O O Hf O Hf Hf O O O Hf O Hf O O O O Hf O Hf O O O O Sc O O O O O O O Sc O O Sc Sc Mo O O O Sc O Mo O O Sc", "tags": "01110110011110011111010011011001010100000110011000001100011110110000110111122212122222121112121122212221112212111122212212121121121111112222212111111111111111111111111", "positions_angstrom": [[8.967, 6.445, 8.209], [10.022, 10.236, 12.752], [0.816, 6.781, 13.885], [5.004, 6.731, 9.799], [9.405, 0.626, 8.095], [8.041, 5.846, 12.361], [9.455, 4.976, 10.421], [9.169, 3.607, 6.34], [5.308, 5.463, 5.381], [2.595, 3.427, 13.064], [8.215, 8.333, 12.937], [7.486, 7.31, 11.919], [3.389, 7.748, 11.626], [7.286, 8.563, 7.972], [1.901, 3.538, 7.622], [0.71, 0.309, 11.844], [8.27, 0.311, 10.352], [2.049, 4.37, 9.006], [9.551, 10.38, 9.478], [2.776, 9.48, 9.689], [4.008, 9.13, 7.461], [3.645, 4.68, 9.123], [6.119, 5.39, 7.814], [0.86, 5.498, 8.882], [4.589, 10.111, 11.391], [7.402, 0.298, 12.746], [3.455, 10.267, 8.457], [9.864, 4.234, 13.088], [3.197, 9.282, 11.236], [6.698, 5.622, 6.262], [3.082, 10.198, 5.299], [0.386, 0.274, 10.275], [2.336, 0.606, 7.633], [8.553, 9.84, 13.326], [7.866, 4.524, 5.915], [0.99, 1.861, 12.19], [9.377, 0.523, 6.468], [7.292, 7.122, 5.906], [1.704, 3.716, 6.019], [3.676, 7.601, 5.166], [1.979, 0.696, 6.038], [2.054, 9.969, 12.16], [5.913, 7.452, 12.132], [3.804, 6.419, 7.346], [4.608, 0.813, 8.98], [2.261, 2.765, 11.646], [6.098, 1.722, 10.901], [8.884, 2.026, 6.016], [8.414, 7.812, 8.883], [9.402, 3.874, 7.925], [4.685, 5.792, 8.537], [0.396, 0.261, 5.89], [1.692, 3.621, 10.402], [1.725, 5.465, 14.199], [2.661, 4.949, 5.456], [9.754, 5.168, 8.83], [0.123, 4.007, 5.657], [10.103, 6.743, 14.975], [7.543, 1.27, 11.434], [4.336, 5.329, 12.04], [7.823, 7.53, 10.36], [7.172, 8.71, 6.338], [9.58, 5.394, 11.985], [3.479, 1.914, 11.076], [8.358, 9.813, 5.969], [4.127, 9.036, 5.845], [3.829, 6.07, 5.763], [2.122, 2.226, 5.462], [4.65, 6.736, 11.396], [4.716, 1.028, 10.59], [5.762, 9.239, 5.672], [9.654, 8.805, 9.145], [9.805, 1.516, 17.136], [0.507, 3.289, 17.921], [0.232, 1.724, 19.491], [3.879, 9.316, 21.989], [0.378, 5.434, 23.469], [2.126, 1.479, 23.092], [3.746, 8.255, 18.232], [7.375, 4.072, 21.999], [5.585, 5.498, 19.366], [2.128, 6.731, 23.097], [9.118, 5.482, 21.518], [7.38, 7.879, 23.524], [9.115, 0.231, 21.506], [0.377, 7.877, 23.52], [3.922, 9.548, 19.841], [0.377, 4.068, 21.994], [5.744, 9.189, 17.911], [3.679, 8.601, 16.141], [7.327, 4.353, 19.96], [5.63, 8.201, 21.708], [5.619, 4.12, 17.898], [2.126, 5.481, 21.514], [0.168, 4.061, 16.01], [0.416, 8.645, 17.982], [7.375, 2.626, 23.522], [7.377, 9.317, 21.989], [9.124, 2.955, 21.706], [8.895, 5.468, 19.463], [9.126, 8.201, 21.705], [0.376, 9.316, 21.991], [7.372, 0.184, 23.464], [0.391, 4.604, 19.753], [7.564, 8.258, 18.13], [4.014, 1.561, 19.426], [9.123, 1.481, 23.092], [5.625, 2.955, 21.708], [2.148, 0.649, 19.359], [5.628, 5.483, 21.516], [7.325, 1.448, 19.149], [8.725, 10.079, 14.933], [9.101, 5.648, 16.224], [6.138, 9.888, 15.192], [3.879, 0.182, 23.462], [2.129, 2.952, 21.703], [0.377, 2.625, 23.515], [9.036, 0.544, 19.411], [5.624, 0.232, 21.504], [3.878, 7.876, 23.52], [2.214, 9.729, 17.964], [2.127, 8.202, 21.705], [7.256, 6.772, 19.388], [5.629, 6.73, 23.102], [5.087, 6.624, 17.423], [5.774, 5.023, 16.109], [5.625, 1.477, 23.092], [9.085, 4.349, 17.869], [3.878, 4.262, 19.848], [0.369, 0.184, 23.462], [5.678, 0.343, 19.299], [4.315, 3.896, 15.498], [2.306, 5.592, 19.433], [7.408, 9.508, 19.894], [0.482, 9.534, 16.122], [5.146, 1.326, 17.073], [7.374, 5.435, 23.48], [9.126, 6.732, 23.101], [3.874, 2.624, 23.522], [3.877, 4.068, 21.996], [2.124, 0.229, 21.509], [0.351, 9.551, 19.799], [3.877, 5.434, 23.471], [9.53, 6.994, 18.056], [8.058, 3.245, 13.724], [3.792, 0.655, 14.585], [1.834, 7.219, 18.314], [6.364, 2.174, 14.492], [1.213, 1.137, 14.961], [8.234, 2.615, 11.886], [5.079, 6.33, 14.709], [3.97, 6.805, 19.676], [3.845, 3.01, 17.962], [2.076, 1.94, 17.763], [7.638, 4.606, 15.293], [0.817, 3.424, 14.218], [2.309, 9.615, 15.1], [10.095, 0.697, 15.594], [9.45, 2.069, 14.527], [1.676, 8.119, 14.043], [7.423, 7.084, 16.412], [5.515, 7.951, 15.719], [9.035, 9.622, 17.905], [5.356, 0.961, 15.319], [2.235, 4.416, 17.856], [0.148, 6.572, 12.362], [3.657, 5.016, 13.875]]}, "run_times": ["melt and quench of 2 cells with the learned potential PET-MAD, 64 runs (167 atoms): 2,486 to 5,265 s each on 4 vCPUs (AMD EPYC, Intel Xeon).", "r²SCAN relaxation, 127 runs (167 atoms): 100 to 968 s each on 16 vCPUs (AMD EPYC, Intel Xeon).", "HSE06 single point, 4 runs (167 atoms): 435 to 449 s each on 16 vCPUs (AMD EPYC)."]}